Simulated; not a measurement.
{"fragment": "SiH2CH3", "formula": "SiCH5", "covered_by": "N(CH3)2*, 5 in the cell, or 3.7 a nm²", "face": "Mo₃Si(110)", "about": "Part of a network of reactions for the thermal atomic layer deposition of Mo3Si on itself. The slab was cut from the crystal at rev-vdW-DF2's lattice (a = 4.891 Å), and is 6.7 Å thick, with its lowest 44% of atoms held and Si outermost. In rev-vdW-DF2 it had the lowest surface energy of 15 endings of 5 low-index faces that aren't polar, each in its smallest cell, at chemical potentials midway between those of the film's equilibria with its two neighbouring solids. In rev-vdW-DF2's tests of this slab with Cl, CO and an adatom, a finer k-mesh than the energies' moved an energy of adsorption by up to 0.008 eV (0.5%), a wider cell (where the site was the same) by 0.005 eV (0.3%), and more held layers by 0.05 eV (3.1%), where the percentages are of those energies' mean size.", "method": "Plane-wave PAW DFT in our DFT code. rev-vdW-DF2 made the structures and vibrations, from starts that learned potentials proposed, and r²SCAN+rVV10, optB88-vdW and RPBE are single points on those structures. optB88-vdW is close kin to rev-vdW-DF2, so their agreement shows little. RPBE has no dispersion, so it binds large fragments too weakly, to the slab and to each other. A star marks what is adsorbed. Energies are electronic, with no zero-point energy unless they say so. PET-MAD ran with D3 dispersion. The slab is Mo48Si24, with its lowest 32 atoms held, in a cell of 1.35 nm² by 25 Å, with a dipole correction. Its k-mesh is 2×2 shifted for structures and 3×3 shifted for energies, which are extrapolated from a Gaussian smearing of 0.2 eV. Each energy had a search for lower electronic states. rev-vdW-DF2's also tested for a magnet, and the other methods have spin only where it found one. In a bond or a structure the slab's atoms are marked (s) and the layer's (l), and z is from the slab's highest atom under the layer alone. Atoms count as bonded within 1.22 times the sum of their covalent radii plus 0.1 Å, and hollows of different stacking aren't told apart. Wavenumbers are with the slab held still, so by the reduced mass the stretch of a bond to one of its atoms is too low, by up to about half where that atom is much the lighter. The layer is held still too, so the stretch of a heavy atom's bond to one of its light atoms can be several times too low. The layer's copies are spectators, and whatever the equation names is added to them. Every structure has that same count, which stay whole on the slab but are arranged anew, and its energy is taken against the layer alone, as its own search arranged it, which needn't be the lowest way. What is added can squeeze the spectators into the rest of a small cell, which can cost more than on a wide face at this coverage. Only a metal atom that is added, bare or in a complex, may bond to spectators, and not if one of its ligands is their like. Any other bond to one counts as another species, and so as another step. Whether such a layer would form, or last at a process's temperature, isn't tested here.", "the_layer_alone_in_rev-vdW-DF2": {"copies_by_their_bonds": {"N to 1 Mo and 1 Si": 3, "N to 1 Si": 2}}, "known_errors": ["Against 9 binding energies of H, O and small molecules on Ru, Rh and Ir, derived from measurements, the mean absolute error was 0.33 eV (29% of the mean size) in rev-vdW-DF2, 0.49 (43%) in r²SCAN+rVV10, 0.33 (29%) in optB88-vdW and 0.29 (25%) in RPBE. In rev-vdW-DF2, all of them were too strong. RPBE's error is mostly that of NH₃ and two alkanes, which it binds too weakly or not at all. In rev-vdW-DF2, 7 differences between them of over 0.2 eV (0.61 on average) were 25% off, and 100% had the right sign. So rev-vdW-DF2 missed our pass mark (0.2 eV and 25%, with differences under 50% off and 85% right in sign). Trends between faces are barely tested. No measured case had a halogen, a precursor or a large ligand, or was on Mo or a compound.", "That check is of clean faces. Among spectators only two values were checked, water's binding among O on Ru and CO's barrier to burning among O on Rh (with 0.44 of a layer, against the measured 0.5), and the mean absolute error was 0.18 eV (20% of the mean size) in rev-vdW-DF2, 0.33 (37%) in r²SCAN+rVV10, 0.18 (21%) in optB88-vdW and 0.27 (30%) in RPBE. These are too few for a pass.", "A lower arrangement may exist. A fragment that is no step's reactant has seldom had such a start.", "Of 161 random states and tops on covered faces, a search twice as long from another seed found one lower by over 0.1 eV for 29 (18%), by 1.12 eV at most, and only a higher one for 25. It found one for 1 of the 2 that had none.", "In 14 random cases with no spin in the narrower cells, VASP's r²SCAN+rVV10 gave the saddles' heights over their two ends within 0.008 eV of this program's on average (1.0% of their mean size), and 0.04 eV at worst."], "search": "The learned potential PET-MAD relaxed 64 starts, and then 32 changes to the lowest. Some were set aside, as it bonded to a spectator (2 starts); it broke up (2 starts). Another learned potential relaxed the lowest again. DFT relaxed 5 of the proposed structures.", "reaction": "CH4(g) + SiH4(g) → SiH2CH3* + 1.5 H2(g)", "its_energy_eV": {"covered": {"rev-vdW-DF2": -0.66, "r²SCAN+rVV10": -0.85, "optB88-vdW": -0.65, "RPBE": -0.09, "range": "0.76 eV, 135% of their mean size (0.20 eV without RPBE)", "signs": "agree"}, "clean": {"rev-vdW-DF2": -1.08, "r²SCAN+rVV10": -1.2, "optB88-vdW": -0.9, "RPBE": -0.41}}, "rise_from_the_clean_face_eV": {"rev-vdW-DF2": 0.41, "r²SCAN+rVV10": 0.35, "optB88-vdW": 0.25, "RPBE": 0.31, "range": "0.16 eV, 48% of their mean size (0.16 eV without RPBE)", "signs": "agree"}, "in_rev-vdW-DF2": {"bonded": "Si to 2 Mo and 2 Si; H to 1 Mo (×2)", "bonded_on_the_clean_face": "Si to 2 Mo and 2 Si; H to 1 Mo (×2)", "bonds_to_the_slab_Å": {"Si5–Si(s)": [2.4, 2.74], "Si5–Mo(s)": [2.5, 2.51], "H6–Mo(s)": [1.81], "H7–Mo(s)": [1.79]}, "own_bonds_Å": {"C1–H2": 1.1, "C1–H3": 1.1, "C1–H4": 1.1, "C1–Si5": 1.88, "Si5–H6": 1.74, "Si5–H7": 1.77}, "bader_charge_e": -0.31, "bader_charges_e": {"C1": -0.71, "H2": 0.02, "H3": 0.03, "H4": 0.03, "Si5": 1.29, "H6": -0.5, "H7": -0.47}, "work_function_eV": {"the_layer_alone": 3.42, "with_it": 3.59}, "wavenumbers_cm-1": "92 128 145 153 253 277 535 598 708 741 776 916 1033 1225 1396 1398 1607 1651 2936 3012 3033", "to_the_nearest_spectators_Å": ["H6–H(l) 2.40", "Si5–H(l) 2.97", "Si5–H(l) 3.48"], "structure_Å": "C1 0.00 0.00 3.10; H2 0.28 0.97 3.53; H3 0.70 -0.77 3.47; H4 -1.01 -0.26 3.44; Si5 0.05 0.05 1.23; H6 -0.70 1.61 1.11; H7 0.38 -1.68 1.12; Mo(s) 0.21 -1.57 -0.66; Mo(s) -0.59 1.54 -0.69; Si(s) -2.18 -0.63 -0.22; Si(s) 1.89 0.66 -0.19; H(l) -1.78 2.42 3.10; H(l) 1.41 2.66 1.66; H(l) -2.09 -2.51 2.20"}, "run_times": ["a search for a fragment's layers with the learned potential PET-MAD (162 atoms): 3,865 s on 16 vCPUs (AMD EPYC).", "anneals by molecular dynamics, and relaxations with a learned potential, and not DFT (117 atoms): 123 s on one shared H100.", "relaxations with a learned potential, and not DFT, 2 runs (117 to 124 atoms): 2 s each on one shared H100.", "rev-vdW-DF2 relaxation of a slab in our DFT code, 10 runs (117 to 124 atoms): 140 to 356 s each on 16 vCPUs (AMD EPYC, Intel Xeon).", "rev-vdW-DF2 single point on a slab in our DFT code, with a search for lower electronic states, 3 runs (117 to 124 atoms): 30 to 382 s each on 16 vCPUs (AMD EPYC).", "a search for a fragment's poses with the learned potential PET-MAD (79 atoms): 223 s on 16 vCPUs (AMD EPYC).", "a search for a fragment's poses among spectators with the learned potential PET-MAD (124 atoms): 450 s on 16 vCPUs (AMD EPYC).", "r²SCAN+rVV10 single point on a slab in our DFT code, with a search for lower electronic states, 2 runs (117 to 124 atoms): 160 to 304 s each on 16 vCPUs (AMD EPYC, Intel Xeon).", "optB88-vdW single point on a slab in our DFT code, with a search for lower electronic states, 2 runs (117 to 124 atoms): 75 to 154 s each on 16 vCPUs (AMD EPYC, Intel Xeon).", "RPBE single point on a slab in our DFT code, with a search for lower electronic states, 2 runs (117 to 124 atoms): 60 to 63 s each on 16 vCPUs (AMD EPYC).", "rev-vdW-DF2 force constants of an adsorbate by finite differences in our DFT code, 2 runs (124 atoms): 425 to 495 s each on 16 vCPUs (AMD EPYC)."]}